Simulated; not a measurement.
{"material": "monolayer GeS on Co(10-10)", "family": "contacts to monolayer semiconductors", "design": {"channel": "GeS", "contact": "Co", "face": "(10-10)"}, "system": "monolayer GeS on Co(10-10)", "channel": "GeS", "contact": "Co", "contact_structure": "hcp", "contact_face": "(10-10)", "method": "One unstrained sheet on a slab of the contact, relaxed in r²SCAN+rVV10 by our DFT code, with 0.1 eV of Gaussian smearing, from a structure that the learned potential PET-MAD had chosen and relaxed. The free sheet's HSE06 band edges, with spin–orbit shifts from r²SCAN in VASP, are placed by the electrostatic potential at the sheet's innermost atoms. The values are the cells' weighted mean.", "check_against_measurements": {"summary": "Against published spectra of 18 monolayers on clean conductors (such as those of Bruix et al.), hole barriers were 0.20 eV off (root mean square, and 0.64 at worst), and the change from one channel to another 0.13 eV off, while three monolayer transistors' electron barriers (Xing et al. and Liu et al.) were 0.16 to 0.63 eV under the calculated ones. The change from one contact to another is much less sure: in those spectra it was 0.23 eV off, no better than predicting no change (0.20), and in devices, mostly of thicker flakes that were calculated as one sheet, it was 0.34 eV off against 0.42, a gain that rests on one laboratory's series, with only 5 of 14 large calculated changes measured at half their size or more. One more measured contact gave no result, as its relaxation didn't settle. A later comparison, with one spectrum each of MoSSe, WSSe, PtTe₂, phosphorene, arsenene and PbI₂ (such as that of Sakano et al.), was worse: their hole barriers were 0.38 eV off (0.73 for phosphorene), and a change of channel 0.41 eV, against 0.73 for predicting none. Beyond those, only the dichalcogenides of Mo and W, PtSe₂, InSe and GaSe were compared. The other properties, the metallic compounds and most of the other contacts weren't.", "properties": {"electron barrier": {"bar": "missed, with an error of 0.23 eV in a change of contact in spectra, against 0.20 for predicting no change, though it met the bar in devices and, over all the spectra, for a change of channel", "least_change_taken_as_resolved": "0.45 eV"}, "hole barrier": {"bar": "missed, with an error of 0.23 eV in a change of contact in spectra, against 0.20 for predicting no change, though it met the bar in devices and, over all the spectra, for a change of channel", "least_change_taken_as_resolved": "0.45 eV"}}, "failed": {"a barrier's change between two contacts, against spectra": "an error in a change of 0.23 eV, against a bar of 0.40 and 0.20 for predicting no change, though it beat that against devices"}}, "limits": "This is an ideal, clean and static contact to an undoped sheet, unlike a metal that is evaporated straight onto one. The free sheet's edges are moved rigidly, which leaves out the contact's screening of the gap and the mixing of their states. Barriers read from transistors can be far lower. Only pure Fe, Co and Ni have spin, and no charge density wave is looked for, though a contact's free top layer can relax into one. The sheet can shift one thin slab's work function by up to about 0.3 eV.", "caution": "Some of these results are doubtful; see the notes after them.", "definitions": "The electron barrier is the sheet's conduction edge less the Fermi level, and the hole barrier the Fermi level less its valence edge. The spacing is between the two facing planes of atoms. The work of separation parts the two without letting either relax.", "free_sheet": {"structure": "puckered", "lattice_A": [3.532, 4.607], "ionisation_energy_eV": 5.555, "electron_affinity_eV": 3.155}, "values": {"electron_barrier_eV": 0.795, "hole_barrier_eV": 1.605, "work_function_of_slab_underside_eV": 4.857, "vacuum_level_change_on_adding_sheet_eV": -0.722, "rigid_work_of_separation_J_per_m2": 2.782, "spacing_between_outer_planes_A": 1.609}, "cells": [{"contact_thickness": "8 planes", "contact_strains": [0.0271, -0.036], "area_A2": 97.64, "weight": 0.5, "values": {"electron_barrier_eV": 0.841, "hole_barrier_eV": 1.559, "work_function_of_slab_underside_eV": 4.856, "vacuum_level_change_on_adding_sheet_eV": -0.616, "rigid_work_of_separation_J_per_m2": 2.849, "spacing_between_outer_planes_A": 1.666}, "largest_force_eV_per_A": 0.078, "structure_from_learned_potential": {"cell_A": [[0.0, 4.607, 0.0], [-21.195, 0.0, 0.0], [0.0, 0.0, 25.175]], "symbols": ["Ge", "Ge", "S", "S", "Ge", "Ge", "S", "S", "Ge", "Ge", "S", "S", "Ge", "Ge", "S", "S", "Ge", "Ge", "S", "S", "Ge", "Ge", "S", "S", "Co", "Co", "Co", "Co", "Co", "Co", "Co", "Co", "Co", "Co", "Co", "Co", "Co", "Co", "Co", "Co", "Co", "Co", "Co", "Co", "Co", "Co", "Co", "Co", "Co", "Co", "Co", "Co", "Co", "Co", "Co", "Co", "Co", "Co", "Co", "Co", "Co", "Co", "Co", "Co", "Co", "Co", "Co", "Co", "Co", "Co", "Co", "Co", "Co", "Co", "Co", "Co", "Co", "Co", "Co", "Co", "Co", "Co", "Co", "Co", "Co", "Co", "Co", "Co", "Co", "Co", "Co", "Co", "Co", "Co", "Co", "Co", "Co", "Co", "Co", "Co", "Co", "Co", "Co", "Co"], "positions_A": [[-18.104, 4.142, 15.113], [-15.873, 6.314, 18.1], [-17.582, 4.678, 17.44], [-15.865, 5.804, 14.744], [-14.845, 3.217, 16.045], [-12.29, 5.976, 18.114], [-14.193, 4.61, 18.072], [-12.794, 6.666, 15.874], [-11.524, 3.949, 15.063], [-9.014, 6.007, 17.491], [-10.699, 4.356, 17.264], [-9.039, 6.528, 15.058], [-6.93, 3.78, 15.407], [-5.389, 5.999, 17.815], [-7.181, 4.363, 17.643], [-5.606, 6.508, 15.456], [-3.258, 4.715, 14.992], [-1.923, 6.091, 18.122], [-3.624, 4.483, 17.315], [-1.669, 6.776, 15.875], [-0.058, 3.769, 15.7], [1.854, 6.082, 18.175], [-0.03, 4.535, 17.97], [1.691, 6.854, 15.916], [-2.071, 3.154, 13.819], [-0.006, 0.016, 13.637], [-4.232, 1.871, 13.784], [-8.481, 3.63, 13.783], [-6.302, 0.576, 13.805], [-10.614, 2.294, 13.697], [-14.82, 4.157, 13.849], [-12.69, 0.982, 13.962], [-16.948, 2.744, 13.697], [-19.165, 1.335, 13.958], [0.023, 2.302, 13.05], [-19.112, 3.649, 13.032], [-2.112, 0.906, 13.048], [-6.321, 2.825, 13.016], [-4.251, 4.133, 13.032], [-8.469, 1.319, 13.1], [-12.742, 3.248, 13.039], [-10.604, 0.006, 13.028], [-14.757, 1.888, 13.077], [-17.011, 0.433, 13.083], [-1.06, 3.916, 11.667], [-20.135, 0.691, 11.667], [-3.179, 2.534, 11.667], [-7.418, 4.376, 11.667], [-5.299, 1.152, 11.667], [-9.538, 2.994, 11.667], [-13.777, 0.23, 11.667], [-11.657, 1.612, 11.667], [-15.896, 3.455, 11.667], [-18.016, 2.073, 11.667], [-20.135, 2.994, 11.004], [-18.016, 4.376, 11.004], [-1.06, 1.612, 11.004], [-5.299, 3.455, 11.004], [-3.179, 0.23, 11.004], [-7.418, 2.073, 11.004], [-11.657, 3.916, 11.004], [-9.538, 0.691, 11.004], [-13.777, 2.534, 11.004], [-15.896, 1.152, 11.004], [0.0, 4.607, 9.592], [-19.075, 1.382, 9.592], [-2.12, 3.225, 9.592], [-6.358, 0.461, 9.592], [-4.239, 1.843, 9.592], [-8.478, 3.685, 9.592], [-12.717, 0.921, 9.592], [-10.598, 2.303, 9.592], [-14.836, 4.146, 9.592], [-16.956, 2.764, 9.592], [-19.075, 3.685, 8.959], [-16.956, 0.461, 8.959], [0.0, 2.303, 8.959], [-4.239, 4.146, 8.959], [-2.12, 0.921, 8.959], [-6.358, 2.764, 8.959], [-10.598, 4.607, 8.959], [-8.478, 1.382, 8.959], [-12.717, 3.225, 8.959], [-14.836, 1.843, 8.959], [-20.135, 0.691, 7.517], [-18.016, 2.073, 7.517], [-1.06, 3.916, 7.517], [-5.299, 1.152, 7.517], [-3.179, 2.534, 7.517], [-7.418, 4.376, 7.517], [-11.657, 1.612, 7.517], [-9.538, 2.994, 7.517], [-13.777, 0.23, 7.517], [-15.896, 3.455, 7.517], [-18.016, 4.376, 7.0], [-15.896, 1.152, 7.0], [-20.135, 2.994, 7.0], [-3.179, 0.23, 7.0], [-1.06, 1.612, 7.0], [-5.299, 3.455, 7.0], [-9.538, 0.691, 7.0], [-7.418, 2.073, 7.0], [-11.657, 3.916, 7.0], [-13.777, 2.534, 7.0]]}, "structure_after_dft": {"cell_A": [[0.0, 4.607, 0.0], [-21.195, 0.0, 0.0], [0.0, 0.0, 25.175]], "symbols": ["Ge", "Ge", "S", "S", "Ge", "Ge", "S", "S", "Ge", "Ge", "S", "S", "Ge", "Ge", "S", "S", "Ge", "Ge", "S", "S", "Ge", "Ge", "S", "S", "Co", "Co", "Co", "Co", "Co", "Co", "Co", "Co", "Co", "Co", "Co", "Co", "Co", "Co", "Co", "Co", "Co", "Co", "Co", "Co", "Co", "Co", "Co", "Co", "Co", "Co", "Co", "Co", "Co", "Co", "Co", "Co", "Co", "Co", "Co", "Co", "Co", "Co", "Co", "Co", "Co", "Co", "Co", "Co", "Co", "Co", "Co", "Co", "Co", "Co", "Co", "Co", "Co", "Co", "Co", "Co", "Co", "Co", "Co", "Co", "Co", "Co", "Co", "Co", "Co", "Co", "Co", "Co", "Co", "Co", "Co", "Co", "Co", "Co", "Co", "Co", "Co", "Co", "Co", "Co"], "positions_A": [[-17.838, 4.195, 15.323], [-15.861, 6.166, 18.532], [-17.528, 4.575, 17.986], [-15.977, 5.774, 14.983], [-14.977, 3.112, 16.332], [-12.318, 5.916, 18.331], [-14.174, 4.504, 18.358], [-12.887, 6.608, 16.073], [-11.643, 3.848, 15.266], [-9.074, 5.962, 17.707], [-10.747, 4.303, 17.491], [-9.043, 6.46, 15.286], [-6.974, 3.664, 15.658], [-5.369, 5.805, 18.058], [-7.234, 4.271, 17.875], [-5.641, 6.422, 15.724], [-3.511, 4.389, 15.09], [-1.762, 5.898, 17.759], [-3.614, 4.281, 17.436], [-1.219, 6.27, 15.338], [0.3, 3.467, 15.721], [1.789, 5.911, 18.427], [-0.052, 4.279, 17.967], [2.017, 6.694, 16.184], [-2.098, 3.122, 13.824], [-0.093, 0.127, 13.869], [-4.262, 1.847, 13.968], [-8.51, 3.662, 13.9], [-6.293, 0.444, 13.951], [-10.606, 2.323, 13.812], [-14.822, 4.118, 13.926], [-12.695, 0.907, 14.01], [-16.936, 2.729, 13.758], [-19.068, 1.332, 13.975], [0.052, 2.349, 13.096], [-19.112, 3.695, 13.128], [-2.212, 0.856, 13.112], [-6.407, 2.735, 13.072], [-4.362, 4.058, 13.008], [-8.473, 1.314, 13.129], [-12.784, 3.207, 13.092], [-10.624, -0.003, 13.085], [-14.78, 1.833, 13.126], [-16.973, 0.444, 13.055], [-1.06, 3.916, 11.713], [-20.135, 0.691, 11.713], [-3.179, 2.534, 11.713], [-7.418, 4.376, 11.713], [-5.299, 1.152, 11.713], [-9.538, 2.994, 11.713], [-13.777, 0.23, 11.713], [-11.657, 1.612, 11.713], [-15.896, 3.455, 11.713], [-18.016, 2.073, 11.713], [-20.135, 2.994, 10.991], [-18.016, 4.376, 10.991], [-1.06, 1.612, 10.991], [-5.299, 3.455, 10.991], [-3.179, 0.23, 10.991], [-7.418, 2.073, 10.991], [-11.657, 3.916, 10.991], [-9.538, 0.691, 10.991], [-13.777, 2.534, 10.991], [-15.896, 1.152, 10.991], [0.0, 4.607, 9.546], [-19.075, 1.382, 9.546], [-2.12, 3.225, 9.546], [-6.358, 0.461, 9.546], [-4.239, 1.843, 9.546], [-8.478, 3.685, 9.546], [-12.717, 0.921, 9.546], [-10.598, 2.303, 9.546], [-14.836, 4.146, 9.546], [-16.956, 2.764, 9.546], [-19.075, 3.685, 8.85], [-16.956, 0.461, 8.85], [0.0, 2.303, 8.85], [-4.239, 4.146, 8.85], [-2.12, 0.921, 8.85], [-6.358, 2.764, 8.85], [-10.598, 4.607, 8.85], [-8.478, 1.382, 8.85], [-12.717, 3.225, 8.85], [-14.836, 1.843, 8.85], [-20.135, 0.691, 7.404], [-18.016, 2.073, 7.404], [-1.06, 3.916, 7.404], [-5.299, 1.152, 7.404], [-3.179, 2.534, 7.404], [-7.418, 4.376, 7.404], [-11.657, 1.612, 7.404], [-9.538, 2.994, 7.404], [-13.777, 0.23, 7.404], [-15.896, 3.455, 7.404], [-18.016, 4.376, 6.796], [-15.896, 1.152, 6.796], [-20.135, 2.994, 6.796], [-3.179, 0.23, 6.796], [-1.06, 1.612, 6.796], [-5.299, 3.455, 6.796], [-9.538, 0.691, 6.796], [-7.418, 2.073, 6.796], [-11.657, 3.916, 6.796], [-13.777, 2.534, 6.796]]}}, {"contact_thickness": "10 planes", "contact_strains": [0.0271, -0.036], "area_A2": 97.64, "weight": 0.5, "values": {"electron_barrier_eV": 0.749, "hole_barrier_eV": 1.651, "work_function_of_slab_underside_eV": 4.857, "vacuum_level_change_on_adding_sheet_eV": -0.829, "rigid_work_of_separation_J_per_m2": 2.714, "spacing_between_outer_planes_A": 1.551}, "largest_force_eV_per_A": 0.026, "structure_from_learned_potential": {"cell_A": [[0.0, 4.607, 0.0], [-21.195, 0.0, 0.0], [0.0, 0.0, 27.26]], "symbols": ["Ge", "Ge", "S", "S", "Ge", "Ge", "S", "S", "Ge", "Ge", "S", "S", "Ge", "Ge", "S", "S", "Ge", "Ge", "S", "S", "Ge", "Ge", "S", "S", "Co", "Co", "Co", "Co", "Co", "Co", "Co", "Co", "Co", "Co", "Co", "Co", "Co", "Co", "Co", "Co", "Co", "Co", "Co", "Co", "Co", "Co", "Co", "Co", "Co", "Co", "Co", "Co", "Co", "Co", "Co", "Co", "Co", "Co", "Co", "Co", "Co", "Co", "Co", "Co", "Co", "Co", "Co", "Co", "Co", "Co", "Co", "Co", "Co", "Co", "Co", "Co", "Co", "Co", "Co", "Co", "Co", "Co", "Co", "Co", "Co", "Co", "Co", "Co", "Co", "Co", "Co", "Co", "Co", "Co", "Co", "Co", "Co", "Co", "Co", "Co", "Co", "Co", "Co", "Co", "Co", "Co", "Co", "Co", "Co", "Co", "Co", "Co", "Co", "Co", "Co", "Co", "Co", "Co", "Co", "Co", "Co", "Co", "Co", "Co"], "positions_A": [[-37.069, 2.491, 17.612], [-35.656, 4.573, 20.26], [-37.494, 3.086, 19.863], [-35.8, 5.282, 18.019], [-34.223, 2.754, 17.182], [-32.161, 4.707, 19.639], [-33.898, 3.071, 19.556], [-32.264, 5.046, 17.141], [-30.219, 2.409, 17.487], [-28.649, 4.644, 19.904], [-30.427, 3.01, 19.751], [-28.893, 5.14, 17.539], [-26.555, 3.352, 17.062], [-25.242, 4.683, 20.231], [-26.923, 3.097, 19.396], [-25.025, 5.391, 17.988], [-23.4, 2.359, 17.773], [-21.487, 4.653, 20.246], [-23.35, 3.122, 20.058], [-21.66, 5.429, 17.996], [-20.253, 2.702, 17.181], [-17.996, 4.772, 19.338], [-19.755, 3.162, 19.508], [-17.976, 4.515, 16.853], [-2.132, 3.233, 15.718], [-0.109, -0.071, 16.038], [-4.193, 1.768, 15.896], [-8.406, 3.816, 15.887], [-6.35, 0.497, 15.851], [-10.698, 2.253, 15.984], [-14.723, 4.067, 16.262], [-12.72, 0.868, 15.816], [-17.017, 2.835, 15.782], [-19.066, 1.373, 15.772], [-0.05, 2.256, 15.093], [-19.165, 3.672, 15.171], [-2.104, 0.914, 15.118], [-6.371, 2.756, 15.104], [-4.231, 4.13, 15.108], [-8.462, 1.457, 15.091], [-12.741, 3.212, 15.008], [-10.563, -0.047, 15.147], [-14.84, 1.832, 15.129], [-16.835, 0.531, 15.161], [-1.06, 3.916, 13.748], [-20.135, 0.691, 13.748], [-3.179, 2.534, 13.748], [-7.418, 4.376, 13.748], [-5.299, 1.152, 13.748], [-9.538, 2.994, 13.748], [-13.777, 0.23, 13.748], [-11.657, 1.612, 13.748], [-15.896, 3.455, 13.748], [-18.016, 2.073, 13.748], [-20.135, 2.994, 13.075], [-18.016, 4.376, 13.075], [-1.06, 1.612, 13.075], [-5.299, 3.455, 13.075], [-3.179, 0.23, 13.075], [-7.418, 2.073, 13.075], [-11.657, 3.916, 13.075], [-9.538, 0.691, 13.075], [-13.777, 2.534, 13.075], [-15.896, 1.152, 13.075], [0.0, 4.607, 11.66], [-19.075, 1.382, 11.66], [-2.12, 3.225, 11.66], [-6.358, 0.461, 11.66], [-4.239, 1.843, 11.66], [-8.478, 3.685, 11.66], [-12.717, 0.921, 11.66], [-10.598, 2.303, 11.66], [-14.836, 4.146, 11.66], [-16.956, 2.764, 11.66], [-19.075, 3.685, 11.012], [-16.956, 0.461, 11.012], [0.0, 2.303, 11.012], [-4.239, 4.146, 11.012], [-2.12, 0.921, 11.012], [-6.358, 2.764, 11.012], [-10.598, 4.607, 11.012], [-8.478, 1.382, 11.012], [-12.717, 3.225, 11.012], [-14.836, 1.843, 11.012], [-20.135, 0.691, 9.594], [-18.016, 2.073, 9.594], [-1.06, 3.916, 9.594], [-5.299, 1.152, 9.594], [-3.179, 2.534, 9.594], [-7.418, 4.376, 9.594], [-11.657, 1.612, 9.594], [-9.538, 2.994, 9.594], [-13.777, 0.23, 9.594], [-15.896, 3.455, 9.594], [-18.016, 4.376, 8.956], [-15.896, 1.152, 8.956], [-20.135, 2.994, 8.956], [-3.179, 0.23, 8.956], [-1.06, 1.612, 8.956], [-5.299, 3.455, 8.956], [-9.538, 0.691, 8.956], [-7.418, 2.073, 8.956], [-11.657, 3.916, 8.956], [-13.777, 2.534, 8.956], [-19.075, 1.382, 7.516], [-16.956, 2.764, 7.516], [0.0, 4.607, 7.516], [-4.239, 1.843, 7.516], [-2.12, 3.225, 7.516], [-6.358, 0.461, 7.516], [-10.598, 2.303, 7.516], [-8.478, 3.685, 7.516], [-12.717, 0.921, 7.516], [-14.836, 4.146, 7.516], [-16.956, 0.461, 7.0], [-14.836, 1.843, 7.0], [-19.075, 3.685, 7.0], [-2.12, 0.921, 7.0], [0.0, 2.303, 7.0], [-4.239, 4.146, 7.0], [-8.478, 1.382, 7.0], [-6.358, 2.764, 7.0], [-10.598, 4.607, 7.0], [-12.717, 3.225, 7.0]]}, "structure_after_dft": {"cell_A": [[0.0, 4.607, 0.0], [-21.195, 0.0, 0.0], [0.0, 0.0, 27.26]], "symbols": ["Ge", "Ge", "S", "S", "Ge", "Ge", "S", "S", "Ge", "Ge", "S", "S", "Ge", "Ge", "S", "S", "Ge", "Ge", "S", "S", "Ge", "Ge", "S", "S", "Co", "Co", "Co", "Co", "Co", "Co", "Co", "Co", "Co", "Co", "Co", "Co", "Co", "Co", "Co", "Co", "Co", "Co", "Co", "Co", "Co", "Co", "Co", "Co", "Co", "Co", "Co", "Co", "Co", "Co", "Co", "Co", "Co", "Co", "Co", "Co", "Co", "Co", "Co", "Co", "Co", "Co", "Co", "Co", "Co", "Co", "Co", "Co", "Co", "Co", "Co", "Co", "Co", "Co", "Co", "Co", "Co", "Co", "Co", "Co", "Co", "Co", "Co", "Co", "Co", "Co", "Co", "Co", "Co", "Co", "Co", "Co", "Co", "Co", "Co", "Co", "Co", "Co", "Co", "Co", "Co", "Co", "Co", "Co", "Co", "Co", "Co", "Co", "Co", "Co", "Co", "Co", "Co", "Co", "Co", "Co", "Co", "Co", "Co", "Co"], "positions_A": [[-36.992, 2.564, 17.721], [-35.529, 4.74, 20.298], [-37.34, 3.229, 19.961], [-35.624, 5.368, 17.931], [-34.109, 3.055, 17.322], [-32.139, 4.729, 20.038], [-33.879, 3.116, 19.709], [-32.068, 5.189, 17.615], [-30.258, 2.341, 17.765], [-28.588, 4.572, 20.153], [-30.418, 2.999, 20.016], [-28.842, 5.136, 17.795], [-26.594, 3.275, 17.236], [-25.157, 4.651, 20.36], [-26.865, 3.037, 19.638], [-24.878, 5.294, 18.095], [-23.279, 2.334, 18.03], [-21.394, 4.656, 20.49], [-23.26, 3.083, 20.301], [-21.518, 5.45, 18.216], [-20.116, 2.711, 17.4], [-17.943, 4.848, 19.595], [-19.644, 3.174, 19.828], [-17.962, 4.594, 17.13], [-2.149, 3.274, 15.889], [-0.044, -0.071, 16.155], [-4.2, 1.784, 15.966], [-8.435, 3.727, 16.014], [-6.358, 0.455, 15.994], [-10.667, 2.297, 15.985], [-14.764, 4.075, 16.156], [-12.727, 0.876, 16.357], [-17.041, 2.88, 15.888], [-19.064, 1.364, 15.871], [-0.041, 2.28, 15.192], [-19.141, 3.692, 15.19], [-2.075, 0.937, 15.199], [-6.416, 2.718, 15.167], [-4.244, 4.12, 15.173], [-8.481, 1.42, 15.175], [-12.655, 3.257, 15.088], [-10.579, 0.004, 15.248], [-14.792, 1.833, 15.194], [-16.845, 0.547, 15.229], [-1.06, 3.916, 13.816], [-20.135, 0.691, 13.816], [-3.179, 2.534, 13.816], [-7.418, 4.376, 13.816], [-5.299, 1.152, 13.816], [-9.538, 2.994, 13.816], [-13.777, 0.23, 13.816], [-11.657, 1.612, 13.816], [-15.896, 3.455, 13.816], [-18.016, 2.073, 13.816], [-20.135, 2.994, 13.082], [-18.016, 4.376, 13.082], [-1.06, 1.612, 13.082], [-5.299, 3.455, 13.082], [-3.179, 0.23, 13.082], [-7.418, 2.073, 13.082], [-11.657, 3.916, 13.082], [-9.538, 0.691, 13.082], [-13.777, 2.534, 13.082], [-15.896, 1.152, 13.082], [0.0, 4.607, 11.648], [-19.075, 1.382, 11.648], [-2.12, 3.225, 11.648], [-6.358, 0.461, 11.648], [-4.239, 1.843, 11.648], [-8.478, 3.685, 11.648], [-12.717, 0.921, 11.648], [-10.598, 2.303, 11.648], [-14.836, 4.146, 11.648], [-16.956, 2.764, 11.648], [-19.075, 3.685, 10.959], [-16.956, 0.461, 10.959], [0.0, 2.303, 10.959], [-4.239, 4.146, 10.959], [-2.12, 0.921, 10.959], [-6.358, 2.764, 10.959], [-10.598, 4.607, 10.959], [-8.478, 1.382, 10.959], [-12.717, 3.225, 10.959], [-14.836, 1.843, 10.959], [-20.135, 0.691, 9.501], [-18.016, 2.073, 9.501], [-1.06, 3.916, 9.501], [-5.299, 1.152, 9.501], [-3.179, 2.534, 9.501], [-7.418, 4.376, 9.501], [-11.657, 1.612, 9.501], [-9.538, 2.994, 9.501], [-13.777, 0.23, 9.501], [-15.896, 3.455, 9.501], [-18.016, 4.376, 8.817], [-15.896, 1.152, 8.817], [-20.135, 2.994, 8.817], [-3.179, 0.23, 8.817], [-1.06, 1.612, 8.817], [-5.299, 3.455, 8.817], [-9.538, 0.691, 8.817], [-7.418, 2.073, 8.817], [-11.657, 3.916, 8.817], [-13.777, 2.534, 8.817], [-19.075, 1.382, 7.362], [-16.956, 2.764, 7.362], [0.0, 4.607, 7.362], [-4.239, 1.843, 7.362], [-2.12, 3.225, 7.362], [-6.358, 0.461, 7.362], [-10.598, 2.303, 7.362], [-8.478, 3.685, 7.362], [-12.717, 0.921, 7.362], [-14.836, 4.146, 7.362], [-16.956, 0.461, 6.763], [-14.836, 1.843, 6.763], [-19.075, 3.685, 6.763], [-2.12, 0.921, 6.763], [0.0, 2.303, 6.763], [-4.239, 4.146, 6.763], [-8.478, 1.382, 6.763], [-6.358, 2.764, 6.763], [-10.598, 4.607, 6.763], [-12.717, 3.225, 6.763]]}}], "notes_on_the_results": {"notes": ["in the first cell, the atoms of the sheet's lowest plane lie from 1.19 to 2.43 Å over the contact's top plane, and the barriers are means over places that differ by up to 0.49 eV", "in the second cell, the atoms of the sheet's lowest plane lie from 1.21 to 2.00 Å over the contact's top plane, and the barriers are means over places that differ by up to 0.49 eV", "a bond in the sheet has changed by over 10%, so the barriers only say where the free sheet's edges would lie"]}, "run_times": ["starting structure from the learned potential PET-MAD, 2 runs (104 to 124 atoms): 111 to 124 s each on 16 vCPUs (AMD EPYC).", "r²SCAN+rVV10 relaxation in our DFT code, 5 runs (104 to 124 atoms): 5,431 to 6,370 s each on 60 vCPUs (AMD EPYC, Intel Xeon).", "r²SCAN+rVV10 single point in our DFT code, 2 runs (104 to 124 atoms): 1,487 to 6,096 s each on 60 vCPUs (AMD EPYC).", "r²SCAN+rVV10 single points on the whole and its two parts in our DFT code, 2 runs (104 to 124 atoms): 2,013 to 6,229 s each on 60 vCPUs (AMD EPYC, Intel Xeon)."]}